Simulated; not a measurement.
{"series": "dissociative adsorption, as the face changes (reaction: BH₃(g) → BH₂* + H*; crystal: Si; cover of the other sites: H; site's atoms: Ge and Ge)", "what_changes": "the face", "about": "These values are gathered from the members' own records, and the series may have further members that aren't given here. A pair of members is compared in the methods that have both. The methods disagree on it if two put it in opposite orders, each by more than any stated margin, and it's otherwise too close to tell if one is within that margin. Signs are counted likewise. A percentage is null where the mean size is within the margin. Agreement between methods doesn't show that they're right.", "quantities": [{"quantity": "the barrier from the lowest earlier minimum on the surface to the saddle, in eV", "methods_and_checks": [{"for": ["(001)-2×1 with rebonded SB steps, at two neighbouring rebonded atoms at a step's foot (bare Ge and bare Ge)"], "about": "Plane-wave PAW DFT on slabs in the DFT code, with no zero-point terms. A learned potential proposed the structures, r²SCAN+rVV10 converged them, and any other method is a single point on those. This sort of step missed our check against measurements. Against 3 measured activation energies of hydrides' and HCl's sticking on Si(001) and Ge(001), with zero-point terms added and the lowest of our mechanisms for each, r²SCAN+rVV10 was off by 0.33 eV on average (98% of their mean size), and too low in each. On the same structures the error was 0.26 eV (77%) in HSE06-D3(BJ), 0.21 eV (62%) in rev-vdW-DF2, 0.19 eV (57%) in RPBE. An apparent activation energy of sticking is only a rough measure of the saddle's energy from the gas. RPBE has no dispersion term, so can put a state that dispersion binds, as it does a large adsorbed molecule, far too high. The methods' agreement is therefore also counted without it."}, {"for": ["(001)-2×1, at the two atoms of one dimer (bare Ge and bare Ge)", "(110), at two bonded surface atoms (bare Ge and bare Ge)"], "about": "Plane-wave PAW DFT on slabs in the DFT code, with no zero-point terms. A learned potential proposed the structures, r²SCAN+rVV10 converged them, and any other method is a single point on those. This sort of step missed our check against measurements. Against 3 measured activation energies of hydrides' and HCl's sticking on Si(001) and Ge(001), with zero-point terms added and the lowest of our mechanisms for each, r²SCAN+rVV10 was off by 0.33 eV on average (98% of their mean size), and too low in each. On the same structures the error was 0.26 eV (77%) in HSE06-D3(BJ), 0.21 eV (62%) in rev-vdW-DF2, 0.19 eV (57%) in RPBE. An apparent activation energy of sticking is only a rough measure of the saddle's energy from the gas. RPBE has no dispersion term, so can put a state that dispersion binds, as it does a large adsorbed molecule, far too high. The methods' agreement is therefore also counted without it. A value “on a cluster” is a hybrid's on the slab, corrected to the named method on a cluster that is cut from it, and so isn't independent of that hybrid's."}], "members": [{"member": "(001)-2×1 with rebonded SB steps, at two neighbouring rebonded atoms at a step's foot (bare Ge and bare Ge)", "note": "Its own record lists a doubt. Its path starts with one bond already parted, for which no saddle was located. In its lowest product a fragment is also bonded to a further atom of the surface, and other members may have missed such a form.", "r²SCAN+rVV10": 0.02, "HSE06-D3(BJ)": 0.01, "rev-vdW-DF2": 0.06, "RPBE": 0.07}, {"member": "(001)-2×1, at the two atoms of one dimer (bare Ge and bare Ge)", "r²SCAN+rVV10": 0.06, "CCSD(T) on a cluster": 0.0, "HSE06-D3(BJ)": 0.06, "rev-vdW-DF2": 0.08, "RPBE": 0.09, "ωB97M-V": 0.0}, {"member": "(110), at two bonded surface atoms (bare Ge and bare Ge)", "r²SCAN+rVV10": 0.08, "CCSD(T) on a cluster": 0.0, "HSE06-D3(BJ)": 0.07, "rev-vdW-DF2": 0.13, "RPBE": 0.15, "ωB97M-V on a cluster": 0.01}], "agreement": {"margin": 0.03, "all methods but RPBE and CCSD(T) on a cluster and ωB97M-V on a cluster": {"on_each_member's_sign": {"agree": 1, "disagree": 0, "too_close_to_tell": 2}, "on_each_pair's_order": {"agree": 1, "disagree": 0, "too_close_to_tell": 2}}, "all methods": {"on_each_member's_sign": {"agree": 0, "disagree": 0, "too_close_to_tell": 3}, "on_each_pair's_order": {"agree": 1, "disagree": 0, "too_close_to_tell": 2}}, "HSE06-D3(BJ) against r²SCAN+rVV10": {"on_each_member's_sign": {"agree": 2, "disagree": 0, "too_close_to_tell": 1}, "on_each_pair's_order": {"agree": 2, "disagree": 0, "too_close_to_tell": 1}, "mean_difference": -0.00667, "mean_absolute_difference_as_percent_of_the_mean_size": 12.5, "mean_absolute_difference_in_changes_between_members_as_percent_of_their_mean_size": 16.7}, "rev-vdW-DF2 against r²SCAN+rVV10": {"on_each_member's_sign": {"agree": 2, "disagree": 0, "too_close_to_tell": 1}, "on_each_pair's_order": {"agree": 1, "disagree": 0, "too_close_to_tell": 2}, "mean_difference": 0.0367, "mean_absolute_difference_as_percent_of_the_mean_size": 68.7, "mean_absolute_difference_in_changes_between_members_as_percent_of_their_mean_size": 50.0}, "RPBE against r²SCAN+rVV10": {"on_each_member's_sign": {"agree": 2, "disagree": 0, "too_close_to_tell": 1}, "on_each_pair's_order": {"agree": 1, "disagree": 0, "too_close_to_tell": 2}, "mean_difference": 0.05, "mean_absolute_difference_as_percent_of_the_mean_size": 93.8, "mean_absolute_difference_in_changes_between_members_as_percent_of_their_mean_size": 66.7}, "CCSD(T) on a cluster against r²SCAN+rVV10": {"on_each_member's_sign": {"agree": 0, "disagree": 0, "too_close_to_tell": 2}, "on_each_pair's_order": {"agree": 0, "disagree": 0, "too_close_to_tell": 1}, "mean_difference": -0.07, "mean_absolute_difference_as_percent_of_the_mean_size": 100.0, "mean_absolute_difference_in_changes_between_members_as_percent_of_their_mean_size": null}}}, {"quantity": "the largest rise on the whole way from the reactants to the products, any desorption included, in eV", "methods_and_checks": [{"for": ["(001)-2×1 with rebonded SB steps, at two neighbouring rebonded atoms at a step's foot (bare Ge and bare Ge)"], "about": "Plane-wave PAW DFT on slabs in the DFT code, with no zero-point terms. A learned potential proposed the structures, r²SCAN+rVV10 converged them, and any other method is a single point on those. This sort of step missed our check against measurements. Against 3 measured activation energies of hydrides' and HCl's sticking on Si(001) and Ge(001), with zero-point terms added and the lowest of our mechanisms for each, r²SCAN+rVV10 was off by 0.33 eV on average (98% of their mean size), and too low in each. On the same structures the error was 0.26 eV (77%) in HSE06-D3(BJ), 0.21 eV (62%) in rev-vdW-DF2, 0.19 eV (57%) in RPBE. An apparent activation energy of sticking is only a rough measure of the saddle's energy from the gas. RPBE has no dispersion term, so can put a state that dispersion binds, as it does a large adsorbed molecule, far too high. The methods' agreement is therefore also counted without it."}, {"for": ["(001)-2×1, at the two atoms of one dimer (bare Ge and bare Ge)", "(110), at two bonded surface atoms (bare Ge and bare Ge)"], "about": "Plane-wave PAW DFT on slabs in the DFT code, with no zero-point terms. A learned potential proposed the structures, r²SCAN+rVV10 converged them, and any other method is a single point on those. This sort of step missed our check against measurements. Against 3 measured activation energies of hydrides' and HCl's sticking on Si(001) and Ge(001), with zero-point terms added and the lowest of our mechanisms for each, r²SCAN+rVV10 was off by 0.33 eV on average (98% of their mean size), and too low in each. On the same structures the error was 0.26 eV (77%) in HSE06-D3(BJ), 0.21 eV (62%) in rev-vdW-DF2, 0.19 eV (57%) in RPBE. An apparent activation energy of sticking is only a rough measure of the saddle's energy from the gas. RPBE has no dispersion term, so can put a state that dispersion binds, as it does a large adsorbed molecule, far too high. The methods' agreement is therefore also counted without it. A value “on a cluster” is a hybrid's on the slab, corrected to the named method on a cluster that is cut from it, and so isn't independent of that hybrid's."}], "members": [{"member": "(001)-2×1 with rebonded SB steps, at two neighbouring rebonded atoms at a step's foot (bare Ge and bare Ge)", "note": "Its own record lists a doubt. Its path starts with one bond already parted, for which no saddle was located. In its lowest product a fragment is also bonded to a further atom of the surface, and other members may have missed such a form.", "r²SCAN+rVV10": 0.02, "HSE06-D3(BJ)": 0.01, "rev-vdW-DF2": 0.06, "RPBE": 0.07}, {"member": "(001)-2×1, at the two atoms of one dimer (bare Ge and bare Ge)", "r²SCAN+rVV10": 0.06, "CCSD(T) on a cluster": 0.0, "HSE06-D3(BJ)": 0.06, "rev-vdW-DF2": 0.08, "RPBE": 0.09, "ωB97M-V": 0.0}, {"member": "(110), at two bonded surface atoms (bare Ge and bare Ge)", "r²SCAN+rVV10": 0.08, "CCSD(T) on a cluster": 0.0, "HSE06-D3(BJ)": 0.07, "rev-vdW-DF2": 0.13, "RPBE": 0.15, "ωB97M-V on a cluster": 0.01}], "agreement": {"margin": 0.03, "all methods but RPBE and CCSD(T) on a cluster and ωB97M-V on a cluster": {"on_each_member's_sign": {"agree": 1, "disagree": 0, "too_close_to_tell": 2}, "on_each_pair's_order": {"agree": 1, "disagree": 0, "too_close_to_tell": 2}}, "all methods": {"on_each_member's_sign": {"agree": 0, "disagree": 0, "too_close_to_tell": 3}, "on_each_pair's_order": {"agree": 1, "disagree": 0, "too_close_to_tell": 2}}, "HSE06-D3(BJ) against r²SCAN+rVV10": {"on_each_member's_sign": {"agree": 2, "disagree": 0, "too_close_to_tell": 1}, "on_each_pair's_order": {"agree": 2, "disagree": 0, "too_close_to_tell": 1}, "mean_difference": -0.00667, "mean_absolute_difference_as_percent_of_the_mean_size": 12.5, "mean_absolute_difference_in_changes_between_members_as_percent_of_their_mean_size": 16.7}, "rev-vdW-DF2 against r²SCAN+rVV10": {"on_each_member's_sign": {"agree": 2, "disagree": 0, "too_close_to_tell": 1}, "on_each_pair's_order": {"agree": 1, "disagree": 0, "too_close_to_tell": 2}, "mean_difference": 0.0367, "mean_absolute_difference_as_percent_of_the_mean_size": 68.7, "mean_absolute_difference_in_changes_between_members_as_percent_of_their_mean_size": 50.0}, "RPBE against r²SCAN+rVV10": {"on_each_member's_sign": {"agree": 2, "disagree": 0, "too_close_to_tell": 1}, "on_each_pair's_order": {"agree": 1, "disagree": 0, "too_close_to_tell": 2}, "mean_difference": 0.05, "mean_absolute_difference_as_percent_of_the_mean_size": 93.8, "mean_absolute_difference_in_changes_between_members_as_percent_of_their_mean_size": 66.7}, "CCSD(T) on a cluster against r²SCAN+rVV10": {"on_each_member's_sign": {"agree": 0, "disagree": 0, "too_close_to_tell": 2}, "on_each_pair's_order": {"agree": 0, "disagree": 0, "too_close_to_tell": 1}, "mean_difference": -0.07, "mean_absolute_difference_as_percent_of_the_mean_size": 100.0, "mean_absolute_difference_in_changes_between_members_as_percent_of_their_mean_size": null}}}, {"quantity": "the saddle's energy from the gas, in eV", "methods_and_checks": [{"for": ["(001)-2×1 with rebonded SB steps, at two neighbouring rebonded atoms at a step's foot (bare Ge and bare Ge)"], "about": "Plane-wave PAW DFT on slabs in the DFT code, with no zero-point terms. A learned potential proposed the structures, r²SCAN+rVV10 converged them, and any other method is a single point on those. This sort of step missed our check against measurements. Against 3 measured activation energies of hydrides' and HCl's sticking on Si(001) and Ge(001), with zero-point terms added and the lowest of our mechanisms for each, r²SCAN+rVV10 was off by 0.33 eV on average (98% of their mean size), and too low in each. On the same structures the error was 0.26 eV (77%) in HSE06-D3(BJ), 0.21 eV (62%) in rev-vdW-DF2, 0.19 eV (57%) in RPBE. An apparent activation energy of sticking is only a rough measure of the saddle's energy from the gas. RPBE has no dispersion term, so can put a state that dispersion binds, as it does a large adsorbed molecule, far too high. The methods' agreement is therefore also counted without it."}, {"for": ["(001)-2×1, at the two atoms of one dimer (bare Ge and bare Ge)", "(110), at two bonded surface atoms (bare Ge and bare Ge)"], "about": "Plane-wave PAW DFT on slabs in the DFT code, with no zero-point terms. A learned potential proposed the structures, r²SCAN+rVV10 converged them, and any other method is a single point on those. This sort of step missed our check against measurements. Against 3 measured activation energies of hydrides' and HCl's sticking on Si(001) and Ge(001), with zero-point terms added and the lowest of our mechanisms for each, r²SCAN+rVV10 was off by 0.33 eV on average (98% of their mean size), and too low in each. On the same structures the error was 0.26 eV (77%) in HSE06-D3(BJ), 0.21 eV (62%) in rev-vdW-DF2, 0.19 eV (57%) in RPBE. An apparent activation energy of sticking is only a rough measure of the saddle's energy from the gas. RPBE has no dispersion term, so can put a state that dispersion binds, as it does a large adsorbed molecule, far too high. The methods' agreement is therefore also counted without it. A value “on a cluster” is a hybrid's on the slab, corrected to the named method on a cluster that is cut from it, and so isn't independent of that hybrid's."}], "members": [{"member": "(001)-2×1 with rebonded SB steps, at two neighbouring rebonded atoms at a step's foot (bare Ge and bare Ge)", "note": "Its own record lists a doubt. Its path starts with one bond already parted, for which no saddle was located. In its lowest product a fragment is also bonded to a further atom of the surface, and other members may have missed such a form.", "r²SCAN+rVV10": -1.38, "HSE06-D3(BJ)": -1.42, "rev-vdW-DF2": -1.33, "RPBE": -0.99}, {"member": "(001)-2×1, at the two atoms of one dimer (bare Ge and bare Ge)", "r²SCAN+rVV10": -1.6, "CCSD(T) on a cluster": -1.54, "HSE06-D3(BJ)": -1.59, "rev-vdW-DF2": -1.29, "RPBE": -0.95, "ωB97M-V": -1.55}, {"member": "(110), at two bonded surface atoms (bare Ge and bare Ge)", "r²SCAN+rVV10": -1.23, "CCSD(T) on a cluster": -1.15, "HSE06-D3(BJ)": -1.22, "rev-vdW-DF2": -0.92, "RPBE": -0.54, "ωB97M-V on a cluster": -1.11}], "agreement": {"margin": 0.03, "all methods but RPBE and CCSD(T) on a cluster and ωB97M-V on a cluster": {"on_each_member's_sign": {"agree": 3, "disagree": 0}, "on_each_pair's_order": {"agree": 2, "disagree": 1}}, "all methods": {"on_each_member's_sign": {"agree": 3, "disagree": 0}, "on_each_pair's_order": {"agree": 2, "disagree": 1}}, "HSE06-D3(BJ) against r²SCAN+rVV10": {"on_each_member's_sign": {"agree": 3, "disagree": 0}, "on_each_pair's_order": {"agree": 3, "disagree": 0}, "mean_difference": -0.00667, "mean_absolute_difference_as_percent_of_the_mean_size": 1.4, "mean_absolute_difference_in_changes_between_members_as_percent_of_their_mean_size": 13.5}, "rev-vdW-DF2 against r²SCAN+rVV10": {"on_each_member's_sign": {"agree": 3, "disagree": 0}, "on_each_pair's_order": {"agree": 2, "disagree": 1}, "mean_difference": 0.223, "mean_absolute_difference_as_percent_of_the_mean_size": 15.9, "mean_absolute_difference_in_changes_between_members_as_percent_of_their_mean_size": 70.3}, "RPBE against r²SCAN+rVV10": {"on_each_member's_sign": {"agree": 3, "disagree": 0}, "on_each_pair's_order": {"agree": 2, "disagree": 1}, "mean_difference": 0.577, "mean_absolute_difference_as_percent_of_the_mean_size": 41.1, "mean_absolute_difference_in_changes_between_members_as_percent_of_their_mean_size": 81.1}, "CCSD(T) on a cluster against r²SCAN+rVV10": {"on_each_member's_sign": {"agree": 2, "disagree": 0}, "on_each_pair's_order": {"agree": 1, "disagree": 0}, "mean_difference": 0.07, "mean_absolute_difference_as_percent_of_the_mean_size": 4.9, "mean_absolute_difference_in_changes_between_members_as_percent_of_their_mean_size": 5.4}}}, {"quantity": "the reaction energy, in eV", "methods_and_checks": [{"for": ["(001)-2×1 with rebonded SB steps, at two neighbouring rebonded atoms at a step's foot (bare Ge and bare Ge)"], "about": "Plane-wave PAW DFT on slabs in the DFT code, with no zero-point terms. A learned potential proposed the structures, r²SCAN+rVV10 converged them, and any other method is a single point on those. This sort of step missed our check against measurements. Against 3 measured activation energies of hydrides' and HCl's sticking on Si(001) and Ge(001), with zero-point terms added and the lowest of our mechanisms for each, r²SCAN+rVV10 was off by 0.33 eV on average (98% of their mean size), and too low in each. On the same structures the error was 0.26 eV (77%) in HSE06-D3(BJ), 0.21 eV (62%) in rev-vdW-DF2, 0.19 eV (57%) in RPBE. An apparent activation energy of sticking is only a rough measure of the saddle's energy from the gas. RPBE has no dispersion term, so can put a state that dispersion binds, as it does a large adsorbed molecule, far too high. The methods' agreement is therefore also counted without it."}, {"for": ["(001)-2×1, at the two atoms of one dimer (bare Ge and bare Ge)", "(110), at two bonded surface atoms (bare Ge and bare Ge)"], "about": "Plane-wave PAW DFT on slabs in the DFT code, with no zero-point terms. A learned potential proposed the structures, r²SCAN+rVV10 converged them, and any other method is a single point on those. This sort of step missed our check against measurements. Against 3 measured activation energies of hydrides' and HCl's sticking on Si(001) and Ge(001), with zero-point terms added and the lowest of our mechanisms for each, r²SCAN+rVV10 was off by 0.33 eV on average (98% of their mean size), and too low in each. On the same structures the error was 0.26 eV (77%) in HSE06-D3(BJ), 0.21 eV (62%) in rev-vdW-DF2, 0.19 eV (57%) in RPBE. An apparent activation energy of sticking is only a rough measure of the saddle's energy from the gas. RPBE has no dispersion term, so can put a state that dispersion binds, as it does a large adsorbed molecule, far too high. The methods' agreement is therefore also counted without it. A value “on a cluster” is a hybrid's on the slab, corrected to the named method on a cluster that is cut from it, and so isn't independent of that hybrid's."}], "members": [{"member": "(001)-2×1 with rebonded SB steps, at two neighbouring rebonded atoms at a step's foot (bare Ge and bare Ge)", "note": "Its own record lists a doubt. In its lowest product a fragment is also bonded to a further atom of the surface, and other members may have missed such a form.", "r²SCAN+rVV10": -2.62, "HSE06-D3(BJ)": -2.69, "rev-vdW-DF2": -2.48, "RPBE": -2.06}, {"member": "(001)-2×1, at the two atoms of one dimer (bare Ge and bare Ge)", "r²SCAN+rVV10": -1.82, "CCSD(T) on a cluster": -1.69, "HSE06-D3(BJ)": -1.81, "rev-vdW-DF2": -1.56, "RPBE": -1.2, "ωB97M-V": -1.72}, {"member": "(110), at two bonded surface atoms (bare Ge and bare Ge)", "r²SCAN+rVV10": -1.55, "CCSD(T) on a cluster": -1.52, "HSE06-D3(BJ)": -1.54, "rev-vdW-DF2": -1.24, "RPBE": -0.87, "ωB97M-V on a cluster": -1.49}], "agreement": {"margin": 0.03, "all methods but RPBE and CCSD(T) on a cluster and ωB97M-V on a cluster": {"on_each_member's_sign": {"agree": 3, "disagree": 0}, "on_each_pair's_order": {"agree": 3, "disagree": 0}}, "all methods": {"on_each_member's_sign": {"agree": 3, "disagree": 0}, "on_each_pair's_order": {"agree": 3, "disagree": 0}}, "HSE06-D3(BJ) against r²SCAN+rVV10": {"on_each_member's_sign": {"agree": 3, "disagree": 0}, "on_each_pair's_order": {"agree": 3, "disagree": 0}, "mean_difference": -0.0167, "mean_absolute_difference_as_percent_of_the_mean_size": 1.5, "mean_absolute_difference_in_changes_between_members_as_percent_of_their_mean_size": 7.5}, "rev-vdW-DF2 against r²SCAN+rVV10": {"on_each_member's_sign": {"agree": 3, "disagree": 0}, "on_each_pair's_order": {"agree": 3, "disagree": 0}, "mean_difference": 0.237, "mean_absolute_difference_as_percent_of_the_mean_size": 11.9, "mean_absolute_difference_in_changes_between_members_as_percent_of_their_mean_size": 15.9}, "RPBE against r²SCAN+rVV10": {"on_each_member's_sign": {"agree": 3, "disagree": 0}, "on_each_pair's_order": {"agree": 3, "disagree": 0}, "mean_difference": 0.62, "mean_absolute_difference_as_percent_of_the_mean_size": 31.1, "mean_absolute_difference_in_changes_between_members_as_percent_of_their_mean_size": 11.2}, "CCSD(T) on a cluster against r²SCAN+rVV10": {"on_each_member's_sign": {"agree": 2, "disagree": 0}, "on_each_pair's_order": {"agree": 1, "disagree": 0}, "mean_difference": 0.08, "mean_absolute_difference_as_percent_of_the_mean_size": 4.7, "mean_absolute_difference_in_changes_between_members_as_percent_of_their_mean_size": 37.0}}}, {"quantity": "the adsorption energy, in eV", "methods_and_checks": ["Plane-wave PAW DFT on slabs in the DFT code, with no zero-point terms. A learned potential proposed the structures, r²SCAN+rVV10 converged them, and any other method is a single point on those. This sort of step missed our check against measurements. Against 3 measured activation energies of hydrides' and HCl's sticking on Si(001) and Ge(001), with zero-point terms added and the lowest of our mechanisms for each, r²SCAN+rVV10 was off by 0.33 eV on average (98% of their mean size), and too low in each. On the same structures the error was 0.26 eV (77%) in HSE06-D3(BJ), 0.21 eV (62%) in rev-vdW-DF2, 0.19 eV (57%) in RPBE. An apparent activation energy of sticking is only a rough measure of the saddle's energy from the gas. RPBE has no dispersion term, so can put a state that dispersion binds, as it does a large adsorbed molecule, far too high. The methods' agreement is therefore also counted without it. A value “on a cluster” is a hybrid's on the slab, corrected to the named method on a cluster that is cut from it, and so isn't independent of that hybrid's."], "members": [{"member": "(001)-2×1, at the two atoms of one dimer (bare Ge and bare Ge)", "r²SCAN+rVV10": -1.66, "CCSD(T) on a cluster": -1.54, "HSE06-D3(BJ)": -1.65, "rev-vdW-DF2": -1.37, "RPBE": -1.04, "ωB97M-V": -1.54}, {"member": "(110), at two bonded surface atoms (bare Ge and bare Ge)", "r²SCAN+rVV10": -1.31, "CCSD(T) on a cluster": -1.15, "HSE06-D3(BJ)": -1.29, "rev-vdW-DF2": -1.06, "RPBE": -0.69, "ωB97M-V on a cluster": -1.13}], "agreement": {"margin": 0.03, "all methods but CCSD(T) on a cluster and RPBE and ωB97M-V on a cluster": {"on_each_member's_sign": {"agree": 2, "disagree": 0}, "on_each_pair's_order": {"agree": 1, "disagree": 0}}, "all methods": {"on_each_member's_sign": {"agree": 2, "disagree": 0}, "on_each_pair's_order": {"agree": 1, "disagree": 0}}, "HSE06-D3(BJ) against r²SCAN+rVV10": {"on_each_member's_sign": {"agree": 2, "disagree": 0}, "on_each_pair's_order": {"agree": 1, "disagree": 0}, "mean_difference": 0.015, "mean_absolute_difference_as_percent_of_the_mean_size": 1.0, "mean_absolute_difference_in_changes_between_members_as_percent_of_their_mean_size": 2.9}, "rev-vdW-DF2 against r²SCAN+rVV10": {"on_each_member's_sign": {"agree": 2, "disagree": 0}, "on_each_pair's_order": {"agree": 1, "disagree": 0}, "mean_difference": 0.27, "mean_absolute_difference_as_percent_of_the_mean_size": 18.2, "mean_absolute_difference_in_changes_between_members_as_percent_of_their_mean_size": 11.4}, "CCSD(T) on a cluster against r²SCAN+rVV10": {"on_each_member's_sign": {"agree": 2, "disagree": 0}, "on_each_pair's_order": {"agree": 1, "disagree": 0}, "mean_difference": 0.14, "mean_absolute_difference_as_percent_of_the_mean_size": 9.4, "mean_absolute_difference_in_changes_between_members_as_percent_of_their_mean_size": 11.4}, "RPBE against r²SCAN+rVV10": {"on_each_member's_sign": {"agree": 2, "disagree": 0}, "on_each_pair's_order": {"agree": 1, "disagree": 0}, "mean_difference": 0.62, "mean_absolute_difference_as_percent_of_the_mean_size": 41.8, "mean_absolute_difference_in_changes_between_members_as_percent_of_their_mean_size": 0.0}}}]}